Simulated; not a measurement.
{"formula": "Gd2VO4(PO4)", "space_group": "I-4m2", "property": "band gap", "method": {"name": "HSE06, without phonons or spin–orbit coupling", "program": "dft", "known_error": "In our tests on 35 oxides of early transition metals to which it gave over 4 eV, HSE06's gap was always wider than the measured one, mostly an edge of absorption, by 1.0 eV on average."}, "notes": ["HSE06 with spin–orbit coupling isn't set up here for magnets.", "The remaining notes are on the crystal's structure and ground state.", "r²SCAN can choose the wrong magnetic order, or give one to a crystal that really has none."], "caution": "The crystal's structure or ground state is in some doubt; see the notes after the results.", "values": {"band_gap_eV": 4.64, "gap_type": "direct", "valence_top_at": "Γ", "conduction_bottom_at": "Γ", "least_direct_gap_eV": 4.64, "band_gap_with_spin_orbit_eV": null}, "structure": {"cell": {"a": 7.114, "c": 6.219}, "sites": [["Gd", "2a", 0, 0, 0], ["Gd", "2c", 0, 0.5, 0.25], ["V", "2b", 0, 0, 0.5], ["P", "2d", 0, 0.5, 0.75], ["O", "8i", 0.183, 0, 0.6762], ["O", "8i", 0.329, 0, 0.096]], "relaxed_in": "r²SCAN", "starting_structure": "a calculated one, made by putting other elements into a structure from the Materials Project or the Crystallography Open Database and relaxing it with the learned potential PET-OMat"}, "ground_state": {"method": "r²SCAN", "program": "dft", "energy_above_hull_meV_per_atom": 6, "band_gap_eV": 3.4, "magnetic_order": "ferrimagnetic", "kind_of_order_is_decided_in_this_method": false}, "notes_on_the_results": {"notes": ["Both edges belong to the spin of the negative moments.", "The remaining notes are on the crystal's structure and ground state.", "The magnetic order is undecided, since the lowest states are too close to rank with confidence. Its opposed Gd moments are equal, as in an antiferromagnet, and it counts as ferrimagnetic only because no symmetry relates their sites."]}, "run_times": {"this_property": ["HSE06 single point (12 atoms, 32 k-points, spin-polarised): 25 s on 16 vCPUs (Intel Xeon)."]}}